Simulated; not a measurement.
{"formula": "NiV2(PO4)3", "space_group": "P-1", "property": "magnetic ground state among collinear orders", "method": {"name": "r²SCAN+U (U = 2.4 eV on Ni and 1 eV on V)", "program": "dft", "known_error": "On oxides and halides with a U in our tests, it told rightly whether a magnet has a net moment or is an antiferromagnet in 158 of 184, missed measured ordered moments by 0.3 μB on average, and gave an order to 10 of 11 that really have none. Its competing phases and elements may have used any of our builds. Put on one zero, their energies agreed within 0.13 meV per atom in nine of ten, but about one magnetic run in fifty ended in another state."}, "notes": ["The moments are spins alone, and a site's is that within a sphere whose radius is about 0.4 of its atom's shortest bond.", "A label such as Ni2 counts that element's sites, in the structure's order.", "The crystal's structure is within 0.1 Å of space group R-3c.", "In our tests on oxides, the gap in r²SCAN with a U missed measured ones by 0.5 eV on average, and was about as often too wide as too narrow.", "With a U, an order of the d orbitals can distort a crystal far more than it really does."], "caution": "Some of these results are doubtful; see the notes after them.", "values": {"magnetic_order": "ferrimagnetic", "kind_of_order_is_decided_in_this_method": true, "net_moment_μB_per_formula_unit": 3.0, "magnetisation_T": 0.16, "site_moments_μB": {"Ni2": 1.77, "Ni1": -1.75, "V2": 0.89, "V1": 1.46, "O2": -0.03}, "list_of_orders": [{"order": "parallel spins", "energy_meV_per_magnetic_atom": 0}, {"order": "the ground state's order (spins opposed in half of the Ni–V pairs at 2.87 Å, half at 4.94 Å, none of the V–V pairs at 5.02 Å and all of the Ni–Ni pairs at 5.97 Å)", "energy_meV_per_magnetic_atom": 1.4}, {"order": "Ni opposed to V (spins opposed in all of the Ni–V pairs at 2.87 Å, all at 4.94 Å, none of the V–V pairs at 5.02 Å and none of the Ni–Ni pairs at 5.97 Å)", "energy_meV_per_magnetic_atom": 2.7}]}, "structure": {"cell": {"a": 8.34, "b": 8.362, "c": 8.396, "alpha": 61.01, "beta": 61.29, "gamma": 61.26}, "sites": [["Ni", "1a", 0, 0, 0], ["Ni", "1h", 0.5, 0.5, 0.5], ["V", "2i", 0.1426, 0.1386, 0.14], ["V", "2i", 0.3566, 0.3573, 0.357], ["P", "2i", 0.044, 0.7493, 0.4569], ["P", "2i", 0.25, 0.543, 0.9564], ["P", "2i", 0.4563, 0.0433, 0.7485], ["O", "2i", 0.0073, 0.8122, 0.6139], ["O", "2i", 0.0542, 0.9083, 0.2579], ["O", "2i", 0.0914, 0.7414, 0.9465], ["O", "2i", 0.1162, 0.3228, 0.4987], ["O", "2i", 0.1858, 0.3851, 0.9916], ["O", "2i", 0.2445, 0.5873, 0.4364], ["O", "2i", 0.2583, 0.0523, 0.9054], ["O", "2i", 0.3219, 0.4961, 0.1165], ["O", "2i", 0.387, 0.9935, 0.1842], ["O", "2i", 0.4126, 0.5615, 0.7577], ["O", "2i", 0.4404, 0.2429, 0.5857], ["O", "2i", 0.4956, 0.1168, 0.3236]], "relaxed_in": "r²SCAN+U (U = 2.4 eV on Ni and 1 eV on V)", "starting_structure": "a calculated one from the Materials Project"}, "ground_state": {"method": "r²SCAN+U", "program": "dft", "energy_above_hull_meV_per_atom": 20}, "notes_on_the_results": {"notes": ["By their coarse meshes of k-points, the list's energies can be several meV off.", "The crystal's relaxation began in space group R-3c with 36 atoms in the primitive cell, and didn't keep that symmetry.", "Spins are opposed in all of the Ni1–V1 pairs at 2.85 Å and in none of the Ni2–V2 pairs at 2.90 Å.", "This is the lowest state found from 20 collinear starts. The list's distances and energies, per Ni or V atom, are from rougher runs with fewer k-points, on the structure relaxed from parallel spins. With the two compared states relaxed and with the full k-points, this state lies 4.2 meV per Ni or V atom below parallel spins. The list leaves out further states, from +8.2 up.", "The electrons with a U may settle in several states, and this is the lowest that a search found in this cell. The orbitals with a U have less symmetry than the starting structure, and the atoms were free to follow. A run that starts from free atoms' orbitals, with high parallel spins, ends instead in a metal. That lies 9 meV per atom above the lowest state that a search of the orbitals finds, with both on a starting guess that a learned potential had relaxed and DFT hadn't."]}}